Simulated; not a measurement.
{"material": "an amorphous solid of 10.0% Ga, 30.0% Ge, 60.0% Se by atoms", "nominal_atomic_percent": {"Ga": 10.0, "Ge": 30.0, "Se": 60.0}, "how_its_cells_were_made": "A learned potential (a NEP) cooled 6 melts of about 100 atoms (starting temperature 1200 K) at 0.7 K/ps, under 0.3 GPa, and another, PET-MAD, annealed them. VASP, in r²SCAN+rVV10 without spin, then relaxed each glass's atoms and volume at 0 K. The melts were cooled under a load, which was chosen to bring six trial glasses near their measured densities. So fast a quench leaves more disorder than a real glass has, and the composition may really crystallise or unmix.", "cell": "Number 1 of 6. One cell's values scatter about the glass's.", "atoms_in_the_cell": {"Ga": 10, "Ge": 30, "Se": 60}, "structure": {"method": "A learned potential's quench, last relaxed in r²SCAN+rVV10 by our DFT code.", "cubic_cell_side_angstrom": 14.049, "positions_angstrom": {"Ga": [[9.27, 6.36, 7.45], [3.09, 13.49, 10.1], [13.93, 1.3, 10.21], [10.02, 13.55, 13.7], [8.94, 10.68, 13.17], [2.35, 7.07, 8.15], [9.94, 3.28, 14.0], [13.81, 4.52, 1.74], [1.72, 1.34, 6.7], [6.21, 12.76, 12.07]], "Ge": [[9.45, 13.14, 6.36], [3.85, 8.72, 2.72], [1.31, 10.03, 10.12], [7.07, 9.6, 10.49], [0.65, 12.72, 12.47], [8.18, 5.69, 11.27], [11.69, 4.55, 10.87], [12.44, 7.64, 8.76], [0.45, 4.42, 8.29], [9.09, 2.63, 6.92], [8.51, 5.0, 4.77], [2.76, 9.35, 4.88], [3.5, 4.92, 1.65], [5.94, 12.56, 8.04], [5.25, 9.56, 7.67], [12.93, 1.64, 13.54], [13.66, 8.02, 2.6], [6.67, 6.47, 2.23], [7.26, 12.96, 1.41], [4.03, 12.28, 3.16], [12.31, 0.29, 7.18], [1.38, 5.13, 4.74], [5.08, 2.94, 10.27], [0.62, 11.8, 3.89], [4.65, 3.97, 6.61], [6.46, 4.07, 13.77], [4.62, 1.47, 3.54], [11.38, 10.36, 5.16], [7.83, 9.61, 6.86], [12.15, 10.9, 1.84]], "Se": [[7.2, 6.34, 6.21], [2.73, 0.09, 2.69], [9.35, 13.98, 1.87], [2.56, 8.04, 10.28], [13.78, 13.69, 0.45], [3.02, 4.76, 8.52], [2.08, 1.5, 9.15], [8.91, 11.23, 5.0], [5.19, 4.9, 3.29], [5.68, 13.96, 14.04], [13.15, 5.65, 3.72], [6.35, 3.52, 8.34], [13.31, 9.89, 8.97], [10.19, 5.38, 12.9], [11.09, 12.4, 7.89], [9.57, 4.93, 9.36], [0.21, 5.77, 13.84], [13.18, 6.47, 10.74], [6.22, 13.23, 3.59], [6.25, 7.82, 9.2], [3.77, 10.72, 1.41], [5.51, 0.06, 10.09], [1.85, 3.46, 2.61], [10.72, 0.97, 5.44], [7.58, 10.64, 1.06], [1.03, 10.38, 12.47], [7.72, 2.8, 4.81], [10.76, 1.45, 12.46], [5.33, 10.57, 11.73], [4.14, 3.54, 13.86], [7.52, 0.2, 7.0], [2.6, 7.14, 1.33], [2.63, 11.56, 8.81], [7.25, 3.27, 11.66], [11.28, 11.4, 13.64], [0.21, 2.86, 12.05], [3.9, 7.81, 6.37], [11.18, 8.99, 2.9], [6.53, 6.48, 13.9], [10.55, 4.82, 5.97], [6.15, 8.51, 3.3], [7.9, 2.87, 1.16], [0.32, 13.44, 6.49], [0.23, 6.66, 7.07], [8.95, 6.1, 2.73], [8.97, 8.84, 11.68], [2.7, 13.84, 12.4], [3.74, 11.47, 5.38], [4.05, 1.36, 6.1], [0.4, 10.67, 1.53], [10.0, 8.61, 7.52], [12.15, 12.42, 3.67], [0.32, 3.2, 6.0], [0.47, 9.62, 5.31], [7.96, 11.23, 8.88], [8.65, 12.74, 11.84], [12.05, 2.79, 1.43], [13.19, 13.16, 10.73], [12.17, 2.06, 8.74], [12.64, 7.35, 0.43]]}}, "density": {"method": "The volume that VASP's r²SCAN+rVV10 gave after the learned potential's quench.", "known_error": "It was about 4% under the measured density in 32 chalcogenide glasses and films.", "g_per_cm3": 4.56}, "thermal_conductivity": {"method": "Calculated by the harmonic theory of Allen and Feldman, in r²SCAN+rVV10 without spin, by our plane-wave PAW DFT code. That relaxed the cell's atoms again at its volume, to 0.003 eV/Å, and found its force constants by perturbation theory, at 420 eV and Γ. They were interpolated to 4×4×4 wavevectors, with the long-ranged forces of the Born charges. A mode's diffusivity sums its couplings to the others by the heat flux, and we gave that sum's delta function a Gaussian's standard deviation of 0.42 meV, which is four spacings of the lower half of the modes. The modes have Bose–Einstein statistics, and the structure is frozen at every temperature. Anharmonicity, the long free paths of sound waves, any electrons' heat and a film's interfaces are left out.", "known_error": "It usually reads low, and it failed its check on changes. For about 35 chalcogenide glasses and films at room temperature, it gave a median of about 0.75 of the measured value, and 0.6 to 1.15 for eight in ten. Most bulk selenides read about 0.7, as did Ge₂Sb₂Te₅, the best-measured film, while one laboratory's films and two Te-rich glasses mostly read high. It followed the changes among bulk Ge–Ga–Se glasses, but among like tellurides it did worse than assuming none. Other temperatures are unchecked, and many such glasses soften or crystallise below 600 K.", "at_300_k_w_per_m_k": 0.187, "along_x_y_and_z_at_300_k_w_per_m_k": [0.187, 0.195, 0.178], "by_temperature_w_per_m_k": {"100 K": 0.164, "150 K": 0.177, "200 K": 0.182, "250 K": 0.185, "300 K": 0.187, "400 K": 0.189, "500 K": 0.189, "600 K": 0.19}}, "dielectric_response": {"method": "Perturbation theory in r²SCAN+rVV10 by our DFT code, on one shifted k-point, with the ions' part from the harmonic modes at Γ. One soft mode can dominate that part in a cell.", "known_error": "These weren't checked against measurements, and defect levels in a quenched cell's gap can inflate them. In 99 chalcogenide cells the electronic constant was a median 6% above that of a method in VASP, and the static one 9%.", "electronic_dielectric_constant": 8.08, "static_dielectric_constant": 13.8, "mean_born_charges_e": {"Ga": 2.53, "Ge": 2.34, "Se": -1.59}}, "run_times": ["r²SCAN+rVV10 relaxation, perturbation theory with a field and Allen–Feldman sums in our DFT code (100 atoms): 3,716 s on 16 vCPUs (AMD EPYC)."]}